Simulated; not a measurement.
{"formula": "Ca2LaCu4Si4", "space_group": "Immm", "property": "optical response and colour of a metal", "method": {"name": "r²SCAN", "program": "dft", "known_error": "In our tests on 21 metals, its reflectance near 633 nm missed the measured one by 4 percentage points in the median, but by 19 to 28 in copper, TiN and AuAl₂, and in an earlier test by 38 in VN."}, "notes": ["The spectrum is that of independent particles, without local fields or spin–orbit coupling. The free electrons' damping isn't calculated, but taken as 0.1 eV. The transitions between bands are smeared by 0.1 eV, and their lifetimes, which would smooth peaks and dips, are left out.", "A reflectance is a flat surface's at normal incidence, and the colour is that of its mirror reflection in daylight. They and ε are means over polarisations. The film is free-standing and has that mean ε, and the sunlight is AM1.5G. The sphere is far smaller than the wavelength, and a value for a range is a mean over photon energy. The dip is the lowest clear local minimum from 390 to 750 nm, and its place is only rough.", "r²SCAN puts the filled d bands of Cu too high, so any transitions from them begin too low, in a true metal by some tenths of an eV. r²SCAN misplaces the f levels of La, so the transitions from or to them are unreliable.", "The lowest plasmon is taken as the first energy at which ε₁ rises through zero with an ε₂ under 2, or under 5 if that zero is sharp. The strongest peak of energy loss can lie far higher. Over 8 eV ε₁ often grazes zero, so the plasmon can be many eV wide, and another zero could have counted. Its energy hasn't been tested against measurement."], "values": {"unscreened_plasma_energy_of_free_electrons_eV": 4.25, "least_unscreened_plasma_energy_over_polarisations_eV": 4.09, "polarisation_of_plasmon_and_onset": "none, as they are those of the mean ε", "lowest_plasmon_eV": 14.22, "interband_onset_eV": null, "reflectance_percent": {"450 nm": 47, "550 nm": 43, "633 nm": 48, "650 nm": 50}, "permittivity_at_633_nm": {"ε1": -1.3, "ε2": 11}, "dip_in_reflectance": {"wavelength_nm": 520, "reflectance_percent": 42}, "interband_ε2": {"0.5 eV": 41, "0.75 eV": 27, "1 eV": 25, "1.25 eV": 19, "1.5 eV": 14, "2 eV": 11, "3 eV": 9.6, "5 eV": 7.5}, "plasmonic_quality_−ε1/ε2_at_633_nm": 0.11, "colour_CIELAB": {"L*": 72, "a*": 5, "b*": -2, "C*": 6}, "sunlight_absorbed_by_an_opaque_piece_percent": 45, "daylight_through_a_10_nm_film_percent": 40, "width_of_hyperbolic_range_eV": 0.0, "absorption_of_a_small_sphere_in_water_um2_per_um3": {"400 to 700 nm": 21, "700 to 1350 nm": 7.8}, "mean_interband_ε2_from_800_to_2500_nm": 24}, "structure": {"cell": {"a": 4.136, "b": 4.214, "c": 23.427}, "sites": [["Ca", "4i", 0, 0, 0.1513], ["La", "2b", 0, 0.5, 0.5], ["Cu", "4i", 0, 0, 0.4009], ["Cu", "4j", 0.5, 0, 0.2498], ["Si", "4i", 0, 0, 0.3019], ["Si", "4j", 0.5, 0, 0.4483]], "relaxed_in": "r²SCAN", "starting_structure": "a calculated one from the Open Quantum Materials Database"}, "ground_state": {"method": "r²SCAN", "program": "dft", "energy_above_hull_meV_per_atom": 16, "magnetic_order": "none"}, "notes_on_the_results": {"notes": ["The free electrons' plasma energy is 4.25 eV (4.5 along a, 4.1 along b and 4.1 along c). The mean ε₁ first rises through zero at 2.18 eV, but with an ε₂ of 10 that is too damped to count as a plasmon. The lowest zero that is sharp, or has little loss, is the plasmon at 14.22 eV.", "Up to 8 eV, the mean ε₂ of the transitions between bands has a local peak of 12 at 2.7 eV. It is already over 1 at 0.3 eV, the lowest energy that is looked at, so no onset is given. A clear window, in which it stays under 1 just above the plasmon, is looked for only where the plasmon lies under 5 eV.", "At 633 nm, by axis, ε is 0.99 + 10i along a, 2.4 + 13i along b and −7.2 + 11i along c. Depending on the polarisation, it reflects 41% along a, 44% along b and 61% along c, a contrast of 20 points.", "The absorption of a small sphere of it in water has no strong, clear peak between 0.5 and 5 eV, but rises to 61 μm² per μm³ by 5 eV. The sphere's plasmon needs ε₁ near −3.5 and a small ε₂.", "From 1.30 eV to 3.32 eV, ε₁ is negative for one polarisation and positive for another, and that is the widest of several such stretches. But to count as hyperbolic it has to be larger in size than ε₂ in both, and no such range is 0.05 eV wide. Within that stretch it comes nearest at 2.32 eV, where ε is 3.8 + 12i along a, 4.0 + 8.5i along b and −4.3 + 9.3i along c."]}, "run_times": {"this_property": ["r²SCAN single point with independent-particle optics (11 atoms, 288 k-points, 146 bands, k·p interpolation between the k-points): 2.3 min on 4 vCPUs (AMD EPYC)."]}}